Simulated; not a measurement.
{"layers_of": "dmap", "formula": "C5H12NO", "series": "Only the coverage changes.", "abbreviations": {"dmap": "1-dimethylamino-2-propoxide, C5H12NO"}, "face": "NiAl(100)", "about": "Part of a network of reactions for the thermal atomic layer deposition of NiAl on itself. The slab was cut from the crystal at rev-vdW-DF2's lattice (a = 2.881 Å), and is 8.6 Å thick, with its lowest 57% of atoms held and Al outermost. In rev-vdW-DF2 its surface energy is 26% above that of the lowest face that was tried, (110), at chemical potentials midway between those of the film's equilibria with its two neighbouring solids. In rev-vdW-DF2's tests of this slab with Cl, CO and an adatom, a finer k-mesh than the energies' moved an energy of adsorption by up to 0.02 eV (1.4%), a wider cell (where the site was the same) by 0.007 eV (0.4%), and more held layers by 0.03 eV (1.9%), where the percentages are of those energies' mean size.", "method": "Plane-wave PAW DFT in our DFT code. rev-vdW-DF2 made the structures and vibrations, from starts that learned potentials proposed, and r²SCAN+rVV10, optB88-vdW and RPBE are single points on those structures. optB88-vdW is close kin to rev-vdW-DF2, so their agreement shows little. RPBE has no dispersion, so it binds large fragments too weakly, to the slab and to each other. A star marks what is adsorbed. Energies are electronic, with no zero-point energy unless they say so. PET-MAD ran with D3 dispersion. The slab is Al72Ni54, with its lowest 72 atoms held, in a cell of 1.49 nm² by 30 Å, with a dipole correction. Its k-mesh is 2×2 shifted for structures and 3×3 shifted for energies, which are extrapolated from a Gaussian smearing of 0.2 eV. Each energy had a search for lower electronic states. rev-vdW-DF2's also tested for a magnet, and the other methods have spin only where it found one. Each layer is the lowest that was found with every copy whole and touching the slab, and with no atom of the slab over about 1.8 Å from its site. It has to repeat with the cell, so an order that doesn't fit is missed. Copies may not come within bonding distance, of about 1.25 single bonds, except by metal, Si or B atoms, or as bare P. Nothing here tests a layer against breaking up, or against a compound of the film. The cell holds only a few copies, and some counts can't pack evenly in it. So where the binding jumps, and by how much, depends on the cell as well as on the ligand. ", "known_errors": ["Against 9 binding energies of H, O and small molecules on Ru, Rh and Ir, derived from measurements, the mean absolute error was 0.33 eV (29% of the mean size) in rev-vdW-DF2, 0.49 (43%) in r²SCAN+rVV10, 0.33 (29%) in optB88-vdW and 0.29 (25%) in RPBE. In rev-vdW-DF2, all of them were too strong. RPBE's error is mostly that of NH₃ and two alkanes, which it binds too weakly or not at all. In rev-vdW-DF2, 7 differences between them of over 0.2 eV (0.61 on average) were 25% off, and 100% had the right sign. So rev-vdW-DF2 missed our pass mark (0.2 eV and 25%, with differences under 50% off and 85% right in sign). Trends between faces are barely tested. No measured case had a halogen, a precursor or a large ligand, or was on Mo or a compound.", "Against the 7 densest layers seen in vacuum on Ru and Rh, the mean absolute error was 0.10 of a layer (17% of the mean size) in rev-vdW-DF2, 0.14 (23%) in r²SCAN+rVV10, 0.10 (17%) in optB88-vdW and 0.08 (14%) in RPBE. Ours end where one more molecule binds by under 30 kT, partly at assumed temperatures, and Cl's and Br's were 56% and 31% too dense in rev-vdW-DF2, though slow sticking may limit the measured ones. Against 2 measured falls of binding with coverage on Ru, the mean absolute error was 0.18 eV (41% of the mean size) in rev-vdW-DF2, 0.15 (34%) in r²SCAN+rVV10, 0.18 (40%) in optB88-vdW and 0.07 (16%) in RPBE. So rev-vdW-DF2 met our pass mark (20% in the layers, and 0.2 eV and 50% in the falls). No measured case was of a large ligand, or on Mo or a compound.", "For 42 random fragments and faces, a search twice as long from another seed differed by 0.010 eV a copy on average over 216 counts (4% of their mean change with coverage), and 0.24 at worst, where no atom of the slab had moved by over 0.8 Å. Where one had, it was 0.037 eV a copy on average over 69 counts (11% of their mean change with coverage), and 0.23 at worst.", "In 54 random cases with no spin in the narrower cells, VASP's r²SCAN+rVV10 gave the changes in a copy's mean energy with coverage within 0.011 eV of this program's on average (2.4% of their mean size), and 0.05 eV at worst."], "search": "At each count the learned potential PET-MAD began 48 to 128 relaxations, of ordered and random arrangements and of changes to the lowest. Another learned potential also ranked the lowest, with short anneals. DFT relaxed up to 5 of each count, and a lower one may exist.", "reaction": "5 CH4(g) + H2O(g) + NH3(g) → dmap* + 6.5 H2(g)", "how_to_read": "A further copy's energy is the mean for those added since the row before. Structures have z from the clean slab's highest atom, and leave out H. Distances between copies leave out H.", "clean_face_in_rev-vdW-DF2": {"sides_Å": [[12.22, 0.0], [0.0, 12.22]], "repeats_of_its_smallest_cell": 18, "work_function_eV": 4.24, "highest_atoms_Å": "Ni 10.19 10.19 -1.38; Ni 6.11 10.18 -1.37; Ni 8.15 8.15 -1.38; Ni 10.18 6.11 -1.38; Ni 2.04 10.18 -1.39; Ni 4.08 8.15 -1.38; Ni 6.11 6.11 -1.38; Ni 8.14 4.07 -1.38; Ni 10.18 2.04 -1.38; Ni 0.00 8.15 -1.38; Ni 2.04 6.11 -1.38; Ni 4.07 4.08 -1.38; Ni 6.11 2.04 -1.38; Ni 8.15 0.00 -1.38; Ni 0.00 4.07 -1.38; Ni 2.03 2.04 -1.38; Ni 4.07 0.00 -1.38; Ni 0.00 0.00 -1.38; Al 10.18 8.15 0.00; Al 6.11 8.15 0.00; Al 8.15 6.11 0.00; Al 10.18 4.08 0.00; Al 2.04 8.15 0.00; Al 4.08 6.11 0.00; Al 6.11 4.07 0.00; Al 8.15 2.04 0.00; Al 10.19 0.00 0.00; Al 0.00 6.11 0.00; Al 2.04 4.07 0.00; Al 4.07 2.04 0.00; Al 6.11 0.00 0.00; Al 8.15 10.18 0.00; Al 0.00 2.03 0.00; Al 2.04 0.00 0.00; Al 4.07 10.18 0.00; Al 0.00 10.18 0.00"}, "layers": [{"copies": 1, "per_nm²": 0.7, "each_further_copy_eV": {"rev-vdW-DF2": 1.8, "r²SCAN+rVV10": 2.16, "optB88-vdW": 1.6, "RPBE": 4.25, "range": "2.65 eV, 108% of their mean size (0.56 eV without RPBE)", "signs": "agree"}, "in_rev-vdW-DF2": {"copies_by_their_bonds": {"N to 1 Al; O to 2 Al": 1}, "bonds_to_the_slab_Å": {"N–Al": "2.23", "O–Al": "1.91 to 1.93"}, "mean_bader_charge_e": -1.09, "work_function_eV": 3.23, "largest_move_of_a_slab_atom_Å": 0.21, "structure_Å": "C 9.55 6.70 3.68; C 8.78 7.57 2.69; O 9.15 7.19 1.35; C 9.10 9.04 2.94; N 8.17 10.08 2.37; C 6.82 9.91 2.95; C 8.69 11.38 2.86"}}, {"copies": 2, "per_nm²": 1.3, "each_further_copy_eV": {"rev-vdW-DF2": 1.99, "r²SCAN+rVV10": 2.36, "optB88-vdW": 1.77, "RPBE": 4.55, "range": "2.78 eV, 104% of their mean size (0.59 eV without RPBE)", "signs": "agree"}, "mean_of_all_copies_eV": {"rev-vdW-DF2": 1.89, "r²SCAN+rVV10": 2.26, "optB88-vdW": 1.68, "RPBE": 4.4}, "in_rev-vdW-DF2": {"copies_by_their_bonds": {"N to 1 Al; O to 2 Al": 2}, "bonds_to_the_slab_Å": {"N–Al": "2.26", "O–Al": "1.92 to 1.95"}, "to_the_nearest_other_copy_Å": "5.30", "mean_bader_charge_e": -1.14, "work_function_eV": 2.5, "largest_move_of_a_slab_atom_Å": 0.17, "structure_Å": "C 3.89 9.81 3.48; C 2.63 9.39 2.73; O 2.96 9.16 1.36; C 1.55 10.46 2.91; N 0.19 10.18 2.35; C -0.34 8.91 2.92; C -0.68 11.28 2.86; C 2.22 3.71 3.48; C 3.48 3.28 2.73; O 3.15 3.05 1.36; C 4.56 4.35 2.90; N 5.93 4.07 2.35; C 6.44 2.80 2.92; C 6.79 5.17 2.86"}}, {"copies": 3, "per_nm²": 2.0, "each_further_copy_eV": {"rev-vdW-DF2": 2.24, "r²SCAN+rVV10": 2.66, "optB88-vdW": 1.94, "RPBE": 5.09, "range": "3.15 eV, 106% of their mean size (0.72 eV without RPBE)", "signs": "agree"}, "mean_of_all_copies_eV": {"rev-vdW-DF2": 2.01, "r²SCAN+rVV10": 2.39, "optB88-vdW": 1.77, "RPBE": 4.63}, "in_rev-vdW-DF2": {"copies_by_their_bonds": {"N to 1 Al; O to 2 Al": 2, "N to 1 Al; O to 1 Al": 1}, "bonds_to_the_slab_Å": {"N–Al": "2.25 to 2.32", "O–Al": "1.78 to 1.97"}, "to_the_nearest_other_copy_Å": "3.30 to 3.83", "mean_bader_charge_e": -1.09, "work_function_eV": 2.2, "largest_move_of_a_slab_atom_Å": 0.21, "structure_Å": "C 8.58 9.31 4.05; C 8.96 10.15 2.83; O 7.94 10.05 1.87; C 9.17 11.62 3.21; N 10.23 12.36 2.47; C 11.55 11.86 2.92; C 10.12 13.78 2.91; C -0.09 7.39 3.51; C 1.03 6.68 2.75; O 0.96 6.99 1.36; C 0.93 5.18 2.97; N 2.02 4.33 2.41; C 3.33 4.77 2.93; C 1.77 2.96 2.91; C 5.40 13.62 3.74; C 4.71 12.74 2.69; O 5.11 13.18 1.38; C 5.07 11.28 2.94; N 4.16 10.24 2.36; C 2.81 10.35 2.96; C 4.73 8.94 2.81"}}, {"copies": 4, "per_nm²": 2.7, "each_further_copy_eV": {"rev-vdW-DF2": 2.66, "r²SCAN+rVV10": 2.9, "optB88-vdW": 2.37, "RPBE": 6.03, "range": "3.66 eV, 105% of their mean size (0.53 eV without RPBE)", "signs": "agree"}, "mean_of_all_copies_eV": {"rev-vdW-DF2": 2.17, "r²SCAN+rVV10": 2.52, "optB88-vdW": 1.92, "RPBE": 4.98}, "in_rev-vdW-DF2": {"copies_by_their_bonds": {"N to 1 Al; O to 1 Al": 3, "N to 1 Al; O to 2 Al": 1}, "bonds_to_the_slab_Å": {"N–Al": "2.22 to 2.27", "O–Al": "1.78 to 1.97"}, "to_the_nearest_other_copy_Å": "3.09 to 3.36", "mean_bader_charge_e": -1.06, "work_function_eV": 2.1, "largest_move_of_a_slab_atom_Å": 0.2, "structure_Å": "C 0.22 9.20 4.11; C 0.41 10.25 3.01; O 0.10 9.69 1.78; C 1.85 10.77 3.07; N 2.14 12.06 2.38; C 1.22 13.11 2.86; C 3.51 12.41 2.83; C 8.01 5.90 4.30; C 7.98 5.21 2.93; O 8.23 6.13 1.91; C 8.90 3.97 2.89; N 10.26 4.15 2.33; C 10.95 5.35 2.89; C 11.05 2.98 2.76; C 6.68 13.66 3.71; C 7.44 12.83 2.67; O 7.04 13.20 1.35; C 7.19 11.35 2.92; N 8.15 10.38 2.32; C 9.50 10.62 2.85; C 7.73 9.05 2.81; C 2.10 4.05 4.30; C 2.83 3.97 2.95; O 1.92 4.15 1.90; C 4.06 4.89 2.90; N 3.88 6.24 2.30; C 2.66 6.90 2.81; C 5.01 7.08 2.75"}}, {"copies": 5, "per_nm²": 3.3, "each_further_copy_eV": {"rev-vdW-DF2": 3.65, "r²SCAN+rVV10": 4.25, "optB88-vdW": 3.21, "RPBE": 5.22, "range": "2.01 eV, 49% of their mean size (1.04 eV without RPBE)", "signs": "agree"}, "mean_of_all_copies_eV": {"rev-vdW-DF2": 2.47, "r²SCAN+rVV10": 2.87, "optB88-vdW": 2.18, "RPBE": 5.03}, "in_rev-vdW-DF2": {"copies_by_their_bonds": {"N to 1 Al; O to 1 Al": 2, "O to 1 Al": 2, "O to 2 Al": 1}, "bonds_to_the_slab_Å": {"N–Al": "2.19 to 2.22", "O–Al": "1.76 to 1.91"}, "to_the_nearest_other_copy_Å": "3.13 to 3.21", "mean_bader_charge_e": -0.97, "work_function_eV": 2.72, "largest_move_of_a_slab_atom_Å": 0.2, "structure_Å": "C 2.06 7.88 4.22; C 1.38 8.36 2.93; O 2.26 8.21 1.85; C 1.00 9.83 3.12; N -0.19 10.33 2.36; C -1.40 9.62 2.85; C -0.36 11.75 2.79; C 7.52 2.59 3.06; C 6.87 3.97 3.03; O 5.95 4.10 1.95; C 6.13 4.24 4.36; N 7.03 4.35 5.52; C 6.92 3.22 6.43; C 6.87 5.60 6.23; C 2.64 4.15 3.44; C 2.61 2.83 2.69; O 3.03 3.09 1.33; C 3.55 1.76 3.25; N 3.44 1.56 4.69; C 4.47 0.64 5.15; C 2.13 1.08 5.11; C 7.57 11.26 3.73; C 6.77 10.85 2.49; O 6.16 11.94 1.89; C 5.77 9.70 2.77; N 6.15 8.35 2.25; C 7.45 7.94 2.84; C 5.14 7.38 2.75; C 11.20 3.04 3.56; C 10.91 4.41 2.94; O 10.01 4.21 1.86; C 10.25 5.41 3.91; N 11.15 6.22 4.75; C 11.94 5.43 5.68; C 10.37 7.20 5.49"}}, {"copies": 6, "per_nm²": 4.0, "each_further_copy_eV": {"rev-vdW-DF2": 3.44, "r²SCAN+rVV10": 3.93, "optB88-vdW": 3.05, "RPBE": 6.17, "range": "3.12 eV, 75% of their mean size (0.88 eV without RPBE)", "signs": "agree"}, "mean_of_all_copies_eV": {"rev-vdW-DF2": 2.63, "r²SCAN+rVV10": 3.04, "optB88-vdW": 2.32, "RPBE": 5.22}, "in_rev-vdW-DF2": {"copies_by_their_bonds": {"O to 2 Al": 4, "N to 1 Al; O to 1 Al": 1, "O to 1 Al": 1}, "bonds_to_the_slab_Å": {"N–Al": "2.14", "O–Al": "1.77 to 2.04"}, "to_the_nearest_other_copy_Å": "3.14 to 3.55", "mean_bader_charge_e": -0.97, "work_function_eV": 2.52, "largest_move_of_a_slab_atom_Å": 0.25, "structure_Å": "C 9.29 1.47 2.88; C 10.80 1.48 2.71; O 11.20 1.00 1.40; C 11.49 0.63 3.78; N 11.14 1.02 5.15; C 11.86 0.21 6.12; C 11.32 2.43 5.46; C 6.15 12.18 3.35; C 6.80 10.92 2.82; O 7.27 11.21 1.48; C 7.97 10.46 3.71; N 7.69 10.58 5.14; C 8.91 10.68 5.92; C 6.80 9.55 5.65; C 11.36 9.15 3.07; C 11.57 7.66 2.87; O 11.14 7.21 1.55; C 10.78 6.86 3.93; N 11.22 7.08 5.30; C 10.14 6.84 6.25; C 12.38 6.30 5.68; C 3.81 2.03 4.36; C 3.26 1.87 2.94; O 4.19 2.26 1.97; C 1.92 2.62 2.81; N 1.97 4.01 2.29; C 3.04 4.82 2.93; C 0.69 4.65 2.68; C 4.01 8.29 3.27; C 3.23 9.55 2.90; O 3.87 10.27 1.87; C 3.09 10.52 4.10; N 3.10 9.90 5.42; C 3.43 10.84 6.47; C 1.86 9.20 5.71; C 7.37 6.88 2.93; C 6.72 5.54 2.66; O 7.13 5.06 1.35; C 7.12 4.47 3.67; N 7.04 4.90 5.07; C 7.52 3.85 5.95; C 5.73 5.37 5.48"}}, {"copies": 7, "per_nm²": 4.7, "each_further_copy_eV": {"rev-vdW-DF2": 5.12, "r²SCAN+rVV10": 5.37, "optB88-vdW": 4.77, "RPBE": 9.16, "range": "4.39 eV, 72% of their mean size (0.60 eV without RPBE)", "signs": "agree"}, "mean_of_all_copies_eV": {"rev-vdW-DF2": 2.99, "r²SCAN+rVV10": 3.38, "optB88-vdW": 2.67, "RPBE": 5.78}, "in_rev-vdW-DF2": {"copies_by_their_bonds": {"O to 2 Al": 4, "O to 1 Al": 2, "N to 1 Al; O to 1 Al": 1}, "bonds_to_the_slab_Å": {"N–Al": "2.10", "O–Al": "1.77 to 2.05"}, "to_the_nearest_other_copy_Å": "2.90 to 3.24", "mean_bader_charge_e": -0.95, "work_function_eV": 2.52, "largest_move_of_a_slab_atom_Å": 0.28, "structure_Å": "C 10.00 0.02 2.77; C 11.25 0.86 2.70; O 11.65 0.78 1.31; C 12.23 0.31 3.76; N 11.69 0.67 5.08; C 11.14 -0.37 5.93; C 12.45 1.65 5.84; C 6.49 11.80 2.86; C 7.12 10.42 3.04; O 8.07 10.12 2.03; C 7.83 10.33 4.42; N 6.94 10.36 5.58; C 7.67 10.76 6.77; C 6.35 9.05 5.81; C 11.22 9.17 2.94; C 11.69 7.75 2.80; O 11.17 7.15 1.57; C 11.20 6.96 4.03; N 11.79 7.44 5.28; C 10.83 7.50 6.37; C 12.96 6.68 5.67; C 3.84 1.85 4.18; C 3.26 1.80 2.77; O 4.24 2.15 1.84; C 1.98 2.67 2.69; N 2.10 4.05 2.15; C 3.27 4.73 2.75; C 0.92 4.77 2.64; C 3.49 8.37 3.15; C 3.17 9.84 2.95; O 3.88 10.38 1.86; C 3.53 10.66 4.19; N 3.20 10.08 5.49; C 3.70 10.95 6.55; C 1.76 9.95 5.64; C 9.68 4.39 3.19; C 8.73 3.30 2.79; O 9.18 2.78 1.49; C 8.65 2.29 3.96; N 8.17 2.94 5.20; C 9.19 3.05 6.22; C 6.98 2.29 5.72; C 7.54 7.14 2.90; C 6.53 6.05 2.64; O 6.98 5.26 1.48; C 6.35 5.19 3.92; N 6.01 6.00 5.10; C 6.89 5.76 6.24; C 4.63 6.00 5.53"}}, {"copies": 8, "per_nm²": 5.4, "each_further_copy_eV": {"rev-vdW-DF2": 6.42, "r²SCAN+rVV10": 6.59, "optB88-vdW": 6.06, "RPBE": 10.89, "range": "4.83 eV, 64% of their mean size (0.53 eV without RPBE)", "signs": "agree"}, "mean_of_all_copies_eV": {"rev-vdW-DF2": 3.42, "r²SCAN+rVV10": 3.78, "optB88-vdW": 3.1, "RPBE": 6.42}, "in_rev-vdW-DF2": {"copies_by_their_bonds": {"O to 1 Al": 4, "O to 2 Al": 3, "N to 1 Al; O to 1 Al": 1}, "bonds_to_the_slab_Å": {"N–Al": "2.04", "O–Al": "1.78 to 1.96"}, "to_the_nearest_other_copy_Å": "2.97 to 3.05", "mean_bader_charge_e": -0.92, "work_function_eV": 2.75, "largest_move_of_a_slab_atom_Å": 0.46, "structure_Å": "C 6.77 8.16 2.71; C 5.41 7.52 2.72; O 5.21 7.05 1.36; C 5.43 6.38 3.76; N 5.89 6.77 5.10; C 5.97 5.59 5.95; C 5.01 7.71 5.77; C 0.46 9.08 2.87; C 1.44 7.94 2.90; O 2.36 8.02 1.82; C 2.16 7.91 4.27; N 1.25 7.62 5.38; C 1.45 8.48 6.54; C 1.22 6.23 5.79; C 8.62 4.31 3.05; C 7.80 3.04 2.99; O 8.23 2.22 1.91; C 8.01 2.27 4.33; N 7.56 2.95 5.55; C 8.63 3.48 6.38; C 6.65 2.20 6.41; C 5.88 12.59 2.84; C 6.67 11.33 2.69; O 7.15 11.32 1.33; C 7.85 11.24 3.63; N 7.47 11.40 5.04; C 8.60 11.70 5.90; C 6.69 10.31 5.57; C 10.95 -0.70 3.05; C 10.74 0.77 2.77; O 11.09 0.99 1.37; C 11.60 1.66 3.66; N 11.23 1.75 5.08; C 11.64 0.61 5.91; C 11.78 2.98 5.64; C 4.39 3.03 4.06; C 3.70 2.49 2.81; O 4.45 2.78 1.65; C 2.24 2.89 2.69; N 1.97 4.16 1.99; C 2.91 5.16 2.49; C 0.62 4.57 2.36; C 3.51 10.57 3.07; C 2.40 11.54 3.43; O 1.98 12.19 2.22; C 2.79 12.51 4.60; N 2.54 12.03 5.97; C 2.62 13.16 6.89; C 3.54 11.07 6.43; C 10.77 6.40 3.57; C 9.72 7.47 3.44; O 9.80 8.19 2.20; C 9.81 8.43 4.64; N 10.04 7.75 5.93; C 10.34 8.70 6.99; C 8.93 6.92 6.35"}}, {"copies": 9, "per_nm²": 6.0, "each_further_copy_eV": {"rev-vdW-DF2": 7.57, "r²SCAN+rVV10": 7.33, "optB88-vdW": 7.47, "RPBE": 12.28, "range": "4.95 eV, 57% of their mean size (0.24 eV without RPBE)", "signs": "agree"}, "mean_of_all_copies_eV": {"rev-vdW-DF2": 3.88, "r²SCAN+rVV10": 4.17, "optB88-vdW": 3.58, "RPBE": 7.07}, "in_rev-vdW-DF2": {"copies_by_their_bonds": {"O to 1 Al": 6, "C to 1 Al; H to 1 Al; O to 1 Al": 3}, "bonds_to_the_slab_Å": {"C–Al": "2.35 to 2.48", "H–Al": "1.99 to 2.02", "O–Al": "1.76 to 1.81"}, "to_the_nearest_other_copy_Å": "2.86 to 3.00", "mean_bader_charge_e": -0.89, "work_function_eV": 3.04, "largest_move_of_a_slab_atom_Å": 0.22, "structure_Å": "C 3.04 6.28 2.68; C 2.75 7.73 2.80; O 1.89 8.18 1.76; C 2.02 8.02 4.12; N 2.79 7.78 5.35; C 2.04 7.44 6.56; C 3.68 8.89 5.65; C 11.33 -1.37 2.68; C 10.57 -0.14 3.02; O 9.85 0.29 1.86; C 9.68 -0.30 4.26; N 10.45 -0.41 5.51; C 9.77 -1.14 6.57; C 10.81 0.88 6.03; C 11.89 2.44 2.26; C 11.27 3.77 2.64; O 10.23 4.11 1.75; C 10.66 3.84 4.06; N 11.58 3.84 5.19; C 10.90 3.82 6.49; C 12.41 5.03 5.24; C 7.81 2.43 2.45; C 6.92 3.55 2.95; O 6.12 4.07 1.88; C 6.08 3.06 4.16; N 6.48 3.58 5.48; C 5.77 3.01 6.62; C 7.88 3.62 5.79; C 7.81 6.58 2.43; C 6.69 7.48 2.95; O 5.89 7.93 1.87; C 5.86 6.79 4.06; N 6.25 7.22 5.41; C 5.50 6.59 6.48; C 7.65 7.15 5.71; C 7.77 -1.84 2.24; C 6.90 -0.73 2.80; O 6.03 -0.20 1.81; C 6.12 -1.22 4.03; N 6.89 -1.14 5.28; C 6.51 -2.05 6.35; C 6.87 0.21 5.79; C 3.23 -1.54 2.73; C 2.50 -0.28 3.07; O 1.79 0.18 1.91; C 1.56 -0.40 4.30; N 2.23 -0.49 5.59; C 1.45 -0.75 6.77; C 3.55 0.02 5.86; C 3.96 2.20 2.15; C 3.10 3.33 2.68; O 2.17 3.74 1.69; C 2.29 2.96 3.94; N 2.94 3.11 5.24; C 2.12 2.61 6.34; C 3.40 4.46 5.56; C 11.62 6.63 2.48; C 11.10 8.00 2.76; O 10.15 8.35 1.76; C 10.38 8.05 4.14; N 11.20 7.94 5.34; C 10.51 7.40 6.51; C 11.90 9.15 5.75"}}], "denser_layers": "The search stopped once further copies bound over 3.5 eV more weakly than a lone one on PET-MAD. Beyond 7 in the cell further copies bind over 3.5 eV more weakly than a lone one in rev-vdW-DF2, so those rows are forced packings. A real layer may saturate well before that.", "whether_the_methods_agree_on_further_copies": {"margin_eV": 0.05, "on_each_member's_sign": {"agree": 9, "disagree": 0}, "on_each_pair's_order": {"agree": 34, "disagree": 2}}, "run_times": ["a search for a fragment's layers with the learned potential PET-MAD (316 atoms): 14,701 s on 16 vCPUs (AMD EPYC).", "anneals by molecular dynamics, and relaxations with a learned potential, and not DFT, 9 runs (145 to 297 atoms): 102 to 157 s each on one shared H100.", "relaxations with a learned potential, and not DFT, 9 runs (145 to 297 atoms): 2 to 9 s each on one shared H100.", "rev-vdW-DF2 relaxation of a slab in our DFT code, 39 runs (126 to 297 atoms): 69 to 1,620 s each on 16 vCPUs (AMD EPYC, Intel Xeon).", "rev-vdW-DF2 single point on a slab in our DFT code, with a search for lower electronic states, 5 runs (126 to 183 atoms): 56 to 1,554 s each on 16 vCPUs (AMD EPYC, Intel Xeon).", "r²SCAN+rVV10 single point on a slab in our DFT code, with a search for lower electronic states, 4 runs (126 to 183 atoms): 351 to 1,084 s each on 16 vCPUs (AMD EPYC, Intel Xeon).", "optB88-vdW single point on a slab in our DFT code, with a search for lower electronic states, 4 runs (126 to 183 atoms): 122 to 435 s each on 16 vCPUs (Intel Xeon).", "RPBE single point on a slab in our DFT code, with a search for lower electronic states, 4 runs (126 to 183 atoms): 76 to 225 s each on 16 vCPUs (AMD EPYC, Intel Xeon).", "rev-vdW-DF2 single point on a slab in our DFT code, with a search for lower electronic states, 6 runs (202 to 297 atoms): 436 to 812 s each on 32 vCPUs (AMD EPYC, Intel Xeon).", "r²SCAN+rVV10 single point on a slab in our DFT code, with a search for lower electronic states, 6 runs (202 to 297 atoms): 202 to 284 s each on 32 vCPUs (AMD EPYC, Intel Xeon).", "optB88-vdW single point on a slab in our DFT code, with a search for lower electronic states, 6 runs (202 to 297 atoms): 60 to 217 s each on 32 vCPUs (AMD EPYC, Intel Xeon).", "RPBE single point on a slab in our DFT code, with a search for lower electronic states, 6 runs (202 to 297 atoms): 53 to 149 s each on 32 vCPUs (AMD EPYC, Intel Xeon)."]}